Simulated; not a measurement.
{"formula": "PbYCuSe3", "space_group": "Cmcm", "property": "band gap", "method": {"name": "HSE06, without phonons or spin–orbit coupling, but for the values that name the coupling", "program": "dft", "known_error": "In our tests on 56 compounds of Tl, Pb or Bi, HSE06 without spin–orbit coupling missed the measured gap by 0.5 eV on average, and was usually too wide."}, "notes": ["HSE06's band edges were sought on its k-mesh, at points where the ground state's bands lie at or near their edges, and where its own levels pointed to a narrower gap. So a place that symmetry doesn't fix is usually taken from those bands, and is only rough.", "The change that spin–orbit coupling makes to the gap is from HSE06 made self-consistent with it.", "In our tests on 16 gaps under 4 eV, HSE06 with the coupling was 0.2 eV narrower than measured on average, and it can be 1 eV narrower in an ionic crystal.", "Coordinates of k are in the reciprocal axes of the conventional cell."], "structure": {"cell": {"a": 4.054, "b": 13.547, "c": 10.615}, "sites": [["Pb", "4c", 0, 0.2425, 0.25], ["Y", "4a", 0, 0, 0], ["Cu", "4c", 0, 0.5301, 0.25], ["Se", "4c", 0, 0.9211, 0.25], ["Se", "8f", 0, 0.3603, 0.5674]], "relaxed_in": "r²SCAN", "starting_structure": "a calculated one, made by putting other elements into a structure from the Materials Project or the Crystallography Open Database and relaxing it with the learned potential PET-OMat"}, "values": {"band_gap_eV": 2.03, "gap_type": "indirect", "valence_top_at": "Γ", "conduction_bottom_at": "near k = (0.44, 0.67, 0)", "least_direct_gap_eV": 2.16, "least_direct_gap_at": "zone-boundary point k = (0, 1, 0)", "band_gap_with_spin_orbit_eV": 1.66, "least_direct_gap_with_spin_orbit_eV": 1.91}, "ground_state": {"method": "r²SCAN", "program": "dft", "energy_above_hull_meV_per_atom": 0, "band_gap_eV": 1.46, "band_gap_with_spin_orbit_eV": 1.11, "magnetic_order": "none"}, "run_times": {"this_property": ["HSE06 single point with band energies, 2 runs (12 atoms): 31 s (12 k-points, bands at 2 k-points) and 76 s (81 k-points, bands at 9 k-points) on 16 vCPUs (Intel Xeon).", "HSE06+SOC single point with band energies (12 atoms, 12 k-points, bands at 2 k-points): 84 s on 32 vCPUs (Intel Xeon).", "Together these used 73 vCPU-minutes."]}}